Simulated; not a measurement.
{"formula": "Cr(PO4)F", "space_group": "P-1", "property": "magnetic ordering temperature, exchange couplings and magnons", "method": {"name": "r²SCAN+U (U = 1 eV on Cr) fit to collinear orders' energies, with a classical Monte Carlo", "program": "The DFT code and UppASD 6.0.2", "known_error": "On oxides and fluorides with a U it was mostly too low, and came within a quarter of the measured ordering temperature for 7 of 9 in our first test but only 1 of 11 in a second, where it gave 0.1 to 2 times the measured one, and it was far too high for a ferromagnetic iodide."}, "notes": ["The couplings are from the energies of collinear orders, with the relaxed crystal held. 27 runs were made, in cells of up to 28 atoms. The k-meshes have 60 to 120 points.", "The Curie–Weiss temperature is much rougher than an ordering temperature, and can have the wrong sign where couplings compete.", "A coupling's neighbours are the number of such pairs that an atom of its first site has, on average.", "With the same couplings, quantum spins S would have mean-field and Curie–Weiss temperatures (S + 1)/S times as large as these classical ones.", "With a U the couplings and magnons may still be too strong. Classical spins order too low, which can hide that in the temperature.", "An element's sites are numbered as they come in the structure.", "The remaining notes are on the crystal's structure and ground state.", "r²SCAN+U can choose the wrong magnetic order, or give one to a crystal that really has none."], "structure": {"cell": {"a": 5.057, "b": 5.091, "c": 7.16, "alpha": 107.14, "beta": 109.05, "gamma": 96.7}, "sites": [["Cr", "1a", 0, 0, 0], ["Cr", "1b", 0, 0, 0.5], ["P", "2i", 0.3268, 0.6465, 0.2621], ["O", "2i", 0.1266, 0.6833, 0.3853], ["O", "2i", 0.2592, 0.7961, 0.0993], ["O", "2i", 0.2949, 0.334, 0.1456], ["O", "2i", 0.3627, 0.2293, 0.5789], ["F", "2i", 0.1136, 0.9404, 0.7633]], "relaxed_in": "r²SCAN+U (U = 1 eV on Cr)", "starting_structure": "a calculated one from the Materials Project"}, "values": {"curie_temperature_K": 47, "mean_field_temperature_K": 63, "curie_weiss_temperature_K": 63, "model_keeps_the_order": true, "magnon_bandwidth_meV": 29, "spin_wave_stiffness_meV_Å2": 61, "exchange_stiffness_pJ_per_m": 0.61, "mean_spins_with_what_they_induce_μB": {"Cr1": 2.0, "Cr2": 2.0}, "chief_couplings": [{"pair": "Cr1–Cr2", "distance_Å": 3.58, "neighbours": 2, "J_meV": -0.27}, {"pair": "Cr1–Cr2", "distance_Å": 5.16, "neighbours": 2, "J_meV": 3.88}, {"pair": "Cr1–Cr2", "distance_Å": 5.29, "neighbours": 2, "J_meV": 1.64}, {"pair": "Cr1–Cr2", "distance_Å": 5.98, "neighbours": 2, "J_meV": 1.04}, {"pair": "Cr2–Cr2", "distance_Å": 5.06, "neighbours": 2, "J_meV": 2.26}, {"pair": "Cr2–Cr2", "distance_Å": 7.16, "neighbours": 2, "J_meV": 0.2}, {"pair": "Cr1–Cr1", "distance_Å": 5.09, "neighbours": 2, "J_meV": 0.96}, {"pair": "Cr1–Cr1", "distance_Å": 7.16, "neighbours": 2, "J_meV": 0.16}, {"pair": "Cr1–Cr1", "distance_Å": 7.19, "neighbours": 2, "J_meV": 0.15}]}, "ground_state": {"method": "r²SCAN+U", "program": "dft", "energy_above_hull_meV_per_atom": 45, "magnetic_order": "ferromagnetic"}, "notes_on_the_results": {"notes": ["They are fitted to E = −Σ J e·e over pairs of unit vectors, so a positive J favours parallel spins. There are 16 couplings, out to 7.3 Å, which take in those of longer bonds. Of the couplings, 7 are too small to tell from none, and taken as none. The fit has no separate term for 2 bonds within that reach, the shortest at 7.03 Å, so their couplings are either missing or taken in by others. The fit misses the energies by 0.08 meV per spin, where those energies span 14 meV per spin.", "All of one atom's couplings add up to: Cr1 +15.1, Cr2 +17.5 meV.", "In the model this order is stable against every small turn, so no spiral, canting or other order lies lower.", "The magnons are from linear spin-wave theory without anisotropy. Their stiffness is the geometric mean of three principal values that run from 22 to 140 meV Å².", "The remaining notes are on the crystal's structure and ground state.", "The gap depends on the magnetic order: on the k-points of the final runs in r²SCAN+U, an order with opposed spins at +4.5 meV per Cr has a gap about 0.5 eV wider than the given order's.", "In our tests on oxides of tetravalent or pentavalent Cr, so narrow a gap in r²SCAN with a U was typically a quarter of HSE06's. So it may be several times too narrow, though the only one that we could set against measurement was too wide."]}, "run_times": {"this_property": ["r²SCAN+U single point, 27 runs (spin-polarised): from 12 s (14 atoms, 120 k-points) to 30 s (28 atoms, 64 k-points) on 16 vCPUs (AMD EPYC), summing to 9.6 min.", "UppASD, classical Heisenberg Monte Carlo temperature scan with the model's ground state and spin waves (2 spins and 13 couplings per cell, supercells of some thousands of spins): 20 s on 16 vCPUs (AMD EPYC).", "Together these used 2.6 vCPU-hours."]}}